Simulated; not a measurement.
{"formula": "TiS3", "space_group": "Cmcm", "property": "orbital make-up of the electronic states", "method": {"name": "r²SCAN+rVV10, with Löwdin's projections of the states", "program": "our DFT code", "known_error": "In our tests on 61 crystals, our DFT code and VASP agreed within 0.05 eV on a centre and 1 point on a share nine times in ten, but another choice of orbitals often changes a share by 10 to 60% of itself, and typically moves a centre by 0.1 eV, or by 0.3 for an early metal's d and 0.7 for a metal's p."}, "notes": ["Our DFT code projects the states on free atoms' orbitals, made orthogonal by Löwdin's method, and our own script averages over energy, so counts and shares are approximate.", "A shell's centre is the mean energy of the middle 80% of its filled states, over all its element's atoms, and its marks are the means around their 10% and 90% points. Its count includes its share of the bonds, so a formally empty shell has one too.", "Energies are from the valence-band top, and states are counted down to −17 eV. A shell may have gaps between its marks, so its centre is a mean and needn't be a level. Weight in a distant band can pull a mark far out, and the centre too.", "The shares of the highest filled and the lowest empty state are means over any states that are degenerate with them. Those within 0.3 eV can differ, since a flatter band nearby can outweigh that state.", "The rest of the states lies in shells that aren't named, such as most elements' outer s, or in no orbital, as between the atoms. Most metals' empty p shells aren't projected on, so their neighbours' counts and shares take in part of that weight."], "caution": "The crystal's structure or ground state is in some doubt; see the notes after the results.", "structure": {"cell": {"a": 4.993, "b": 17.749, "c": 3.404}, "sites": [["Ti", "4c", 0, 0.175, 0.25], ["S", "4c", 0, 0.7253, 0.25], ["S", "8g", 0.204, 0.9095, 0.25]], "relaxed_in": "r²SCAN+rVV10", "starting_structure": "a calculated one from the Alexandria database"}, "values": {"filled_shells": {"Ti 3d": {"electrons_per_atom": 2.7, "centre_eV": -2.76, "lower_mark_eV": -8.2, "upper_mark_eV": -0.9}, "S 3p": {"electrons_per_atom": 4.4, "centre_eV": -3.53, "lower_mark_eV": -6.7, "upper_mark_eV": -1.2}}, "shares_within_0.3_eV_of_the_valence_band_top_percent": {"S 3p": 70, "Ti 3d": 29, "the rest": 2}, "shares_within_0.3_eV_of_the_conduction_band_bottom_percent": {"Ti 3d": 80, "S 3p": 11, "the rest": 8}, "shares_of_the_highest_filled_state_percent": {"S 3p": 65, "Ti 3d": 33, "the rest": 1}, "shares_of_the_lowest_empty_state_percent": {"Ti 3d": 82, "S 3p": 9, "the rest": 9}}, "ground_state": {"method": "r²SCAN+rVV10", "program": "our DFT code", "energy_above_hull_meV_per_atom": 5, "magnetic_order": "none"}, "notes_on_the_results": {"notes": ["The remaining notes are on the crystal's structure and ground state.", "The crystal lies 5 meV per atom above another structure of this formula, a measured one (COD 1520546) in space group P2_1/m.", "In r²SCAN+rVV10, a gap as narrow as this crystal's is often half the real one, or less."]}, "run_times": {"this_property": ["Our DFT code, r²SCAN+rVV10 single point with density of states (8 atoms, 324 k-points, 2,304-point k-mesh for the density of states): 14 s on 16 vCPUs (AMD EPYC)."]}}